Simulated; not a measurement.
{"formula": "C20H14N2", "space_group": "P2_1", "property": "orbital make-up of the electronic states", "method": {"name": "r²SCAN+rVV10, with Löwdin's projections of the states", "program": "our DFT code", "known_error": "In our tests on 61 crystals, our DFT code and VASP agreed within 0.05 eV on a centre and 1 point on a share nine times in ten, but another choice of orbitals often changes a share by 10 to 60% of itself, and typically moves a centre by 0.1 eV, or by 0.3 for an early metal's d and 0.7 for a metal's p."}, "notes": ["Our DFT code projects the states on free atoms' orbitals, made orthogonal by Löwdin's method, and our own script averages over energy, so counts and shares are approximate.", "A shell's centre is the mean energy of the middle 80% of its filled states, over all its element's atoms, and its marks are the means around their 10% and 90% points. Its count includes its share of the bonds, so a formally empty shell has one too.", "Energies are from the valence-band top, and states are counted down to −12 eV. A shell may have gaps between its marks, so its centre is a mean and needn't be a level. Weight in a distant band can pull a mark far out, and the centre too.", "The shares of the highest filled and the lowest empty state are means over any states that are degenerate with them. Those within 0.3 eV can differ, since a flatter band nearby can outweigh that state.", "The rest of the states lies in shells that aren't named, such as most elements' outer s, or in no orbital, as between the atoms.", "The remaining notes are on the crystal's structure and ground state.", "In a crystal of molecules, the gap in r²SCAN+rVV10 was typically 35 to 45% narrower than by G₀W₀ in our tests."], "caution": "Some of these results are doubtful; see the notes after them.", "values": {"filled_shells": {"C 2p": {"electrons_per_atom": 2.8, "centre_eV": -4.91, "lower_mark_eV": -9.7, "upper_mark_eV": -1.2}, "H 1s": {"electrons_per_atom": 0.7, "centre_eV": -5.96, "lower_mark_eV": -10.1, "upper_mark_eV": -3.3}, "N 2p": {"electrons_per_atom": 3.6, "centre_eV": -3.47, "lower_mark_eV": -9.4, "upper_mark_eV": -0.8}}, "shares_within_0.3_eV_of_the_valence_band_top_percent": {"C 2p": 96, "N 2p": 3, "the rest": 1}, "shares_within_0.3_eV_of_the_conduction_band_bottom_percent": {"C 2p": 88, "N 2p": 8, "the rest": 4}, "shares_of_the_highest_filled_state_percent": {"C 2p": 95, "N 2p": 4, "the rest": 1}, "shares_of_the_lowest_empty_state_percent": {"C 2p": 89, "N 2p": 7, "H 1s": 1, "the rest": 4}}, "structure": {"cell": {"a": 7.444, "b": 12.154, "c": 7.848, "beta": 105.46}, "sites": [["C", "2a", -0.005, 0, 0.2971], ["C", "2a", 0.0136, 0.0809, 0.583], ["C", "2a", 0.0229, 0.1652, 0.8639], ["C", "2a", 0.0572, 0.6566, 0.3145], ["C", "2a", 0.0729, 0.5715, 0.6001], ["C", "2a", 0.1647, 0.092, 0.9472], ["C", "2a", 0.1584, 0.9403, 0.3722], ["C", "2a", 0.17, 0.0123, 0.6643], ["C", "2a", 0.2335, 0.0136, 0.8535], ["C", "2a", 0.2312, 0.2868, 0.2943], ["C", "2a", 0.2397, 0.3966, 0.2476], ["C", "2a", 0.2486, 0.9471, 0.5504], ["C", "2a", 0.3182, 0.8158, 0.914], ["C", "2a", 0.3512, 0.9266, 0.96], ["C", "2a", 0.3945, 0.2359, 0.3884], ["C", "2a", 0.41, 0.4503, 0.2959], ["C", "2a", 0.4231, 0.7353, 0.0206], ["C", "2a", 0.4269, 0.3793, 0.7871], ["C", "2a", 0.4326, 0.8922, 0.6103], ["C", "2a", 0.4467, 0.2678, 0.8257], ["H", "2a", 0.0286, 0.7252, 0.0582], ["H", "2a", 0.0743, 0.4911, 0.8425], ["H", "2a", 0.1018, 0.241, 0.2599], ["H", "2a", 0.1154, 0.4401, 0.1756], ["H", "2a", 0.1763, 0.7065, 0.3812], ["H", "2a", 0.1965, 0.6207, 0.6554], ["H", "2a", 0.2192, 0.0926, 0.0896], ["H", "2a", 0.2204, 0.89, 0.2889], ["H", "2a", 0.2134, 0.7943, 0.7939], ["H", "2a", 0.3281, 0.4069, 0.6665], ["H", "2a", 0.3612, 0.2086, 0.737], ["H", "2a", 0.3935, 0.1498, 0.4263], ["H", "2a", 0.4052, 0.649, 0.9834], ["H", "2a", 0.4214, 0.5361, 0.2626], ["N", "2a", 0.4412, 0.7868, 0.5632], ["N", "2a", 0.4773, 0.9579, 0.1087]], "relaxed_in": "r²SCAN+rVV10", "starting_structure": "a measured one from the Crystallography Open Database"}, "ground_state": {"method": "r²SCAN+rVV10", "program": "our DFT code", "energy_above_hull_meV_per_atom": 195, "magnetic_order": "none"}, "notes_on_the_results": {"notes": ["What a shell has below the lowest energy that is counted, as in the 2s bands of N, O and F, is left out, so its count can be short. That limit may run through a band here, so the marks and centres of H 1s may depend on it."]}, "run_times": {"this_property": ["Our DFT code, r²SCAN+rVV10 single point with density of states (72 atoms, 48 k-points, 320-point k-mesh for the density of states): 5.8 min on 16 vCPUs (Intel Xeon)."]}}